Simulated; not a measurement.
{"formula": "Si", "space_group": "Fd-3m", "property": "a dopant's or impurity's charge states, levels and formation energy", "of": {"defect": "interstitial P"}, "series": ["Guests between the atoms in Si (Fd-3m)", "P between the atoms in different crystals"], "results": {"r²SCAN": {"method": {"name": "r²SCAN supercell at one k-point, searched from several starting structures in PBEsol, corrected for its size, and set against HSE06's band edges, with the energies of the states that are stable or nearly so from a larger supercell of 128 atoms at four k-points", "program": "VASP 6.6.1 for the supercells and the alignment of the band edges, and our DFT code for the host's permittivities, gap in HSE06 and competing phases, with our own scripts for the search, the relaxations and the size correction", "known_error": "As it's run here, against 10 measured levels of interstitials (all in Si or Ge), this method was 0.08 eV off on average, or 7% of the gap (18% at worst), where guessing mid-gap is 27% off. Any that it didn't find in the gap (2) count as at its edge. That passed our mark. The tests of the method as it's run here weren't blind: the calculation, and our rules for which values count, were refined after results on those cases had been seen, though nothing was fitted to them. Formation energies were checked only for 8 interstitial 3d metals in Si, and were 0.43 eV (16%) from measured ones on average, and mostly too low.", "formation_energies": "They are VASP's, all lowered by 0.03 eV, which is our DFT code's difference from it on single points at a charge of +1, each with its own elements. That is because VASP's PAW files here are lighter."}, "values": {"stable_charges": [1, 0, -1], "transition_levels": [{"charges": "+1/0", "above_valence_band_eV": 0.7, "below_conduction_band_eV": 0.44}, {"charges": "0/-1", "above_valence_band_eV": 0.77, "below_conduction_band_eV": 0.37}], "formation_energy_with_fermi_level_at_valence_band_top_eV": {"+1": 3.1, "0": 3.8, "-1": 4.57}, "formation_energy_with_fermi_level_in_mid_gap_eV": 3.67, "growth_for_these_energies": {"favours_the_defect": "most", "chemical_potentials_from_elements_at_0_K_eV": {"P": -0.36}, "in_equilibrium_with": ["solid SiP from the Materials Project"]}, "unpaired_electrons": {"+1": 0, "0": 1, "-1": 0}, "capture_of_a_carrier": {"check_of_the_relaxation_energy": {"method": "r²SCAN in VASP, on its own structures, corrected for each cell's size", "in_the_first_supercell_at_one_k_point_eV": 0.59, "in_128_atoms_with_four_k_points_eV": 0.58}, "charge_before": 0, "captures": "hole", "zero_phonon_line_eV": 0.7, "relaxation_energy_eV": 0.59, "mean_phonon_energy_meV": null, "huang_rhys_factor": null, "classical_barrier_to_nonradiative_capture_eV": 0.0, "emission_peak_if_radiative_eV": null, "emission_width_at_300_K_eV": null}}, "bader_charges": {"method": "Bader's partition of r²SCAN's density in our DFT code, on VASP's structures and spins, in units of e. They are usually much smaller than formal charges.", "doubt": "For this defect, or for many in silicon, our DFT code warned of the partition, or left some electrons in basins without a nucleus. So all these charges may be far off.", "by_the_cell's_charge": {"+1": {"guest": -1.04, "nearest_neighbours": [{"element": "Si", "count": 6, "mean_charge": 0.05, "in_the_perfect_crystal": 0.0}]}, "0": {"guest": -1.24, "nearest_neighbours": [{"element": "Si", "count": 2, "mean_charge": 0.13, "in_the_perfect_crystal": 0.0}]}, "−1": {"guest": -1.46, "nearest_neighbours": [{"element": "Si", "count": 3, "mean_charge": 0.16, "in_the_perfect_crystal": 0.0}]}}}, "second_code": {"method": "Our DFT code repeated the stable states in r²SCAN as single points on VASP's structures and spins, with its own PAW files and its own energies of the elements. It then searched each for a lower electronic state, with the spin free and the atoms held. The structures, the band edges, any change in a larger supercell and any hydrogen-like estimate are taken from the first calculation, so those aren't checked.", "levels_above_valence_band": {"(+1/0)": {"VASP_eV": 0.7, "dft_eV": 0.72, "difference_as_percent_of_the_gap": 2.1}, "(0/−1)": {"VASP_eV": 0.77, "dft_eV": 0.75, "difference_as_percent_of_the_gap": -1.8}}, "formation_energy_from_the_elements_in_mid_gap": {"VASP_eV": 3.33, "dft_eV": 3.31, "difference_as_percent": -0.8}, "search_by_charge": {"+1": "It found no state more than 0.05 eV lower.", "0": "It found no state more than 0.05 eV lower.", "−1": "It found no state more than 0.05 eV lower."}}, "g0w0": {"method": "Our DFT code ran G₀W₀ from r²SCAN, without spin–orbit coupling, on the host's own cell, with a k-mesh of 5×5×5, and on the defect's closed shells, with the supercell's 54 sites and one k-point. A closed shell's quasiparticle gives the level with the atoms held, and our own code corrects that for the cell's size, taking its charge as a point. VASP's energy of the relaxation that follows is added where an electron leaves, and subtracted where one arrives. A level that takes several electrons at once is the mean of its steps. These levels weren't converged in the cell's size or checked against measurements, and a d or f level can depend strongly on the functional from which G₀W₀ starts.", "host's_gap_eV": 1.29, "levels": {"(+1/0)": {"G₀W₀'s_level_above_its_valence_band_eV": 0.77, "as_percent_of_its_gap": 60, "steps": [{"from_charge": 1, "to_charge": 0, "G₀W₀'s_level_with_the_atoms_held_eV": 1.08, "r²SCAN's_relaxation_energy_eV": 0.43, "doubt": "Relaxed from its copy nearest the initial structure, the final state lies 0.14 eV higher in this supercell, so the relaxation energy is unsure by at least that difference.", "change_in_a_larger_supercell_eV": 0.12}]}, "(0/−1)": {"G₀W₀'s_level_above_its_valence_band_eV": 0.83, "as_percent_of_its_gap": 64, "steps": [{"from_charge": -1, "to_charge": 0, "G₀W₀'s_level_with_the_atoms_held_eV": 0.85, "r²SCAN's_relaxation_energy_eV": 0.09, "change_in_a_larger_supercell_eV": -0.12}]}}}}, "DD-RSH-CAM": {"method": {"name": "DD-RSH-CAM supercell at one k-point, with the atoms relaxed from where r²SCAN left them after a search in PBEsol, and corrected for its size, with r²SCAN's changes of energy in a larger supercell of 128 atoms at four k-points", "program": "Our DFT code, after the semilocal runs in VASP 6.6.1, with our own scripts for the search, the relaxations and the size correction", "known_error": "As it's run here, against 9 measured levels of interstitials (all in Si or Ge), this method was 0.23 eV off on average, or 20% of the gap (54% at worst), and mostly too high, where guessing mid-gap is 26% off. Any that it didn't find in the gap (2) count as at its edge. That missed our pass mark, since it lacked over a fifth of the levels. It gave no value for 1 more. The tests of the method as it's run here weren't blind: the calculation, and our rules for which values count, were refined after results on those cases had been seen, though nothing was fitted to them."}, "values": {"host_band_gap_eV": 1.09, "stable_charges": [1, 0, -1], "transition_levels": [{"charges": "+1/0", "above_valence_band_eV": 0.63, "below_conduction_band_eV": 0.46}, {"charges": "0/-1", "above_valence_band_eV": 0.68, "below_conduction_band_eV": 0.41}], "capture_of_a_carrier": {"check_of_the_relaxation_energy": {"method": "r²SCAN in VASP, on its own structures, corrected for each cell's size", "in_the_first_supercell_at_one_k_point_eV": 0.59, "in_128_atoms_with_four_k_points_eV": 0.58}, "charge_before": 0, "captures": "hole", "zero_phonon_line_eV": 0.63, "relaxation_energy_eV": null, "mean_phonon_energy_meV": null, "huang_rhys_factor": null, "classical_barrier_to_nonradiative_capture_eV": null, "emission_peak_if_radiative_eV": null, "emission_width_at_300_K_eV": null}}}}, "agreement": "The functionals r²SCAN, HSE06 and DD-RSH-CAM agree that this defect can turn positive (a donor level) or negative (an acceptor level), and that it is stable at a charge of +1, 0 and −1. A level counts here however deep it is, and needn't dope the crystal. Of the levels that can be compared, (+1/0) differs most: r²SCAN, HSE06 and DD-RSH-CAM put it 61%, 51% and 58% of the way up their gaps, and differ by 10% of the gap. These results aren't independent: the hybrids start from r²SCAN's structures and spins, or from each other's, and try no other charge, and r²SCAN takes HSE06's band edges.", "formation_energy_from_the_elements_in_mid_gap": {"about": "The guest comes from its element at 0 K, and any atom that it replaces returns to its own, so no compound limits their chemical potentials. The Fermi level is in the middle of HSE06's gap, and each method has its own lowest charge there. The elements have r²SCAN's structures and magnetic orders in each method, but for weak moments and moves worth under 0.05 eV, and any change that r²SCAN found in a larger supercell is added in each. Unless it's noted otherwise, the r²SCAN and rev-vdW-DF2 values are VASP's, shifted by our DFT code's difference from it on single points in r²SCAN. The HSE06 value comes from the same code and supercells as its levels, with no dispersion forces. The rev-vdW-DF2 value comes from single points in VASP on r²SCAN's structures and spins, at each charge within 0.5 eV of the lowest in r²SCAN. HSE06's and rev-vdW-DF2's formation energies haven't been checked against measurements.", "r²SCAN": {"program": "VASP, shifted towards our DFT code", "charge": 1, "energy_eV": 3.31}, "rev-vdW-DF2": {"program": "VASP, shifted towards our DFT code", "charge": 1, "energy_eV": 3.09}, "agreement": {"on_the_sign": "they agree", "spread_eV": 0.36, "spread_as_percent_of_the_mean_size": 11}}, "explaining_quantities": {"about": "These are for the first supercell, and the charges that came out stable, except those whose energy is only an estimate. Each functional relaxes from the last one's structure, and stops once it's predicted to gain under 8 meV more (16 in r²SCAN, after its first step), so distances may be a few hundredths of an Å off its own minimum, or still the last one's. One k-point can split bonds that should be equal, by as much as 6% for a soft centre in a narrow gap, and so a splitting of that size doesn't show a real distortion. A guest's move off its site may be false too. Orbitals are Kohn–Sham ones at the supercell's one k-point, which misses the band edges, and count from that functional's own valence-band top with no correction for the cell's charge, so they aren't transition levels. The nearest atoms needn't all be bonded.", "host_band_edges_on_r²SCAN's_structure_with_the_mean_potentials_aligned": {"r²SCAN": {"valence_band_top_eV": 0.0, "conduction_band_bottom_eV": 0.79}}, "host_static_permittivity_in_r²SCAN_principal_values": [11.7, 11.7, 11.7], "r²SCAN": {"moments_and_shares": "within VASP's atomic spheres", "by_charge": {"+1": {"no_atom_moved_in_this_functional": true, "nearest_atoms_Å": {"Si": [2.34, 2.34, 2.35, 2.37, 2.37, 2.37]}, "largest_move_of_a_host_atom_Å": 0.12, "the_cell's_moment_μB": 0, "highest_filled_orbital": {"eV": -0.25, "percent_on_the_guest": 0}, "lowest_empty_orbital": {"eV": 0.87, "percent_on_the_guest": 18}}, "0": {"nearest_atoms_Å": {"Si": [2.16, 2.22, 2.64, 2.73]}, "largest_move_of_a_host_atom_Å": 0.83, "the_cell's_moment_μB": 1, "moment_on_the_guest_μB": 0.23, "highest_filled_orbital": {"eV": -0.07, "percent_on_the_guest": 32}, "lowest_empty_orbital": {"eV": 0.6, "percent_on_the_guest": 40}}, "-1": {"nearest_atoms_Å": {"Si": [2.12, 2.24, 2.57, 2.68]}, "largest_move_of_a_host_atom_Å": 0.75, "the_cell's_moment_μB": 0, "highest_filled_orbital": {"eV": 0.39, "percent_on_the_guest": 42}, "lowest_empty_orbital": {"eV": 1.31, "percent_on_the_guest": 2}}}}, "DD-RSH-CAM": {"moments_and_shares": "Hirshfeld's and Voronoi's, in our DFT code", "by_charge": {"+1": {"no_atom_moved_in_this_functional": true, "nearest_atoms_Å": {"Si": [2.34, 2.34, 2.35, 2.37, 2.37, 2.37]}, "largest_move_of_a_host_atom_Å": 0.12, "the_cell's_moment_μB": 0, "highest_filled_orbital": {"eV": -0.3, "percent_on_the_guest": 1}, "lowest_empty_orbital": {"eV": 1.23, "percent_on_the_guest": 7}}, "0": {"nearest_atoms_Å": {"Si": [2.16, 2.21, 2.64, 2.74]}, "largest_move_of_a_host_atom_Å": 0.83, "the_cell's_moment_μB": 1, "moment_on_the_guest_μB": 0.37, "highest_filled_orbital": {"eV": -0.04, "percent_on_the_guest": 28}, "lowest_empty_orbital": {"eV": 0.94, "percent_on_the_guest": 29}}, "-1": {"nearest_atoms_Å": {"Si": [2.12, 2.23, 2.57, 2.68]}, "largest_move_of_a_host_atom_Å": 0.75, "the_cell's_moment_μB": 0, "highest_filled_orbital": {"eV": 0.39, "percent_on_the_guest": 31}, "lowest_empty_orbital": {"eV": 1.63, "percent_on_the_guest": 1}}}}}, "structure": {"host": {"relaxed_in": "r²SCAN", "relaxed_by": "our DFT code", "origin_choice": 2, "cell": {"a": 5.444}, "sites": [["Si", "8a", 0.125, 0.125, 0.125]], "starting_structure": "a measured one from the Crystallography Open Database"}, "defect_in_r²SCAN": {"supercell_vectors_Å": [[8.167, -8.167, 0.0], [8.167, 0.0, 8.167], [0.0, -8.167, 8.167]], "the_16_nearest_atoms_from_the_guest_by_charge_Å": {"+1": [["Si", 0.68, 0.68, 2.13], ["Si", -0.68, 2.15, 0.65], ["Si", 2.15, -0.69, 0.65], ["Si", -0.68, -0.68, -2.16], ["Si", -2.15, 0.69, -0.71], ["Si", 0.69, -2.15, -0.71], ["Si", -2.01, -2.01, 1.98], ["Si", 2.02, 2.02, -2.04], ["Si", -0.7, -0.7, 3.43], ["Si", -0.69, -3.44, 0.67], ["Si", -3.44, -0.69, 0.67], ["Si", 3.44, 0.69, -0.72], ["Si", 0.7, 3.44, -0.73], ["Si", 0.69, 0.69, -3.47], ["Si", -2.1, 3.42, 2.06], ["Si", 2.1, 2.1, 3.41]], "0": [["Si", -0.55, 0.63, 1.99], ["Si", 1.58, -1.55, 0.06], ["Si", -1.8, 1.87, 0.46], ["Si", -0.26, -2.51, -1.05], ["Si", 2.53, 0.33, -1.03], ["Si", -1.62, -0.99, -2.25], ["Si", 1.05, 1.69, -2.26], ["Si", -3.01, 0.39, -0.92], ["Si", -0.33, 3.09, -0.93], ["Si", -0.29, 0.35, -3.66], ["Si", -1.68, -1.03, 3.15], ["Si", 1.11, 1.74, 3.15], ["Si", 2.46, -2.4, 1.95], ["Si", -1.64, -3.74, 0.41], ["Si", 3.8, 1.7, 0.41], ["Si", -3.01, -2.36, 1.74]], "-1": [["Si", -0.4, 0.62, 1.99], ["Si", 1.69, -1.46, 0.1], ["Si", -1.66, 1.89, 0.49], ["Si", -0.09, -2.48, -1.02], ["Si", -1.47, -0.99, -2.21], ["Si", 2.71, 0.31, -1.0], ["Si", 1.19, 1.66, -2.18], ["Si", -2.85, 0.4, -0.9], ["Si", -0.18, 3.09, -0.89], ["Si", -0.14, 0.35, -3.63], ["Si", -1.51, -1.01, 3.18], ["Si", 1.24, 1.74, 3.16], ["Si", 2.58, -2.37, 1.95], ["Si", -1.47, -3.72, 0.43], ["Si", -2.84, -2.34, 1.77], ["Si", 3.95, 1.71, 0.43]]}}}, "notes": {"on all the methods": ["Charges from +1 to −3 were calculated, in a supercell of 54 atoms whose images lie 11.5 Å apart. There, at one mean-value k-point, away from Γ, VASP relaxed 61 defect structures with PBEsol, and then, with r²SCAN, the best at each charge that the defect held. A relaxation stops, often at its first step in the second functional, once it is predicted to gain under 4 meV more in the first or 8 meV in the second (16 after its first step), and that gain is counted. One that runs out of steps may have up to 50 meV left. The size correction (after Kumagai and Oba) uses a static permittivity of 11.7. Of the structures in PBEsol, 36 began from random places, at charges of +1, 0 and −1. Where PBEsol left other forms near the best there, the lowest few were relaxed in r²SCAN too. Last, six in PBEsol began from the best structure of a nearby charge. That stage found no clearly lower state that is counted. Since the first supercell's size can decide between close structures, three more of them, at charges of 0 and −1, were relaxed in r²SCAN in a larger one too. No clearly lower state came of that.", "Only its likeliest places and some random ones were calculated, so a lower one may have been missed.", "A guest that takes a host atom's site, and leaves that atom between the others, can count as this defect too, but the search often misses such forms. The values aren't compared with those of the two as separate defects, which may cost less.", "Only the nearest neighbours are listed, so longer bonds may be left out.", "Every value leaves out spin–orbit coupling, which in r²SCAN narrows the host's gap by 0.02 eV (2%).", "The host was relaxed with its symmetry kept. On a coarser k-mesh that both codes took, VASP's gap with the supercell's PAW files differs from our DFT code's in HSE06 by +0.010 eV (+0.9%), and in DD-RSH-CAM by +0.034 eV (+3.1%).", "DD-RSH-CAM's share of exact exchange comes from the electronic permittivity in r²SCAN, and wasn't made self-consistent. Fitted to the screening in the random-phase approximation on r²SCAN's bands, its inverse range is 1.23 Å⁻¹.", "The search can still miss a lower structure. In 91 settled defects of a random sample, twelve further random starting structures at each charge that they held lowered the least energy at some Fermi level by over 0.1 eV in 11, in r²SCAN's first supercell. The median of those falls was 0.4 eV (17% of the gap), and the largest 1.9 eV. Counting unstable charges too, 27 of 424 states fell by over 0.1 eV. This record's values include no such further random structures.", "To scale any error here, 0.1 eV is 8.8% of this crystal's gap in HSE06. The tests and other runs of ours that the methods' notes cite mostly used earlier builds of the programs."], "on r²SCAN": ["Aligned by the mean electrostatic potential, HSE06's valence-band top lies 0.26 eV below r²SCAN's, and its conduction-band bottom 0.09 eV above r²SCAN's, whose gap is 0.79 eV with the supercell's settings. Unless it is said below, a deep level stays put while those edges move, so its depth changes by that edge's shift.", "With r²SCAN, VASP also relaxed the states that are stable or nearly so in a larger supercell, of 128 atoms whose images lie 15.4 Å apart, and corrected them likewise. That changed their energies by +0.17 eV at +1, +0.29 eV at 0 and +0.17 eV at −1. In that cell they and the perfect crystal were last relaxed with four k-points in place of one, which by itself changed their energies by up to 0.21 eV. The results include those changes, while the structures and the relaxation that follows a capture are the first cell's. Any other charge takes the change of the nearest one that was repeated. Counting from the valence-band top, the first cell alone gave (+1/0) at 0.58 eV; (0/−1) at 0.89 eV. A still larger cell might move (+1/0), (0/−1) and the formation energy by up to as much again, either way.", "At a charge of −1, it has 3 Si at 2.12 to 2.57 Å, and one Si atom has moved 0.8 Å away from it. At a charge of 0, with one unpaired electron and 53% of the atoms' spin on one P, it has 2 Si at 2.16 to 2.22 Å, and one Si atom has moved 0.8 Å away from it. At a charge of +1, it has 6 Si at 2.34 to 2.37 Å.", "From its element at 0 K, whatever else that would form, it costs 0.36 eV less.", "At a charge of 0 the defect can capture a hole from the valence-band top, which frees 0.70 eV. The atoms then move, by 7.7 amu^½ Å in mass-weighted distance, and give 0.59 eV to phonons, so the emission peaks at 0.11 eV. The two states' parabolas cross 0.00 eV up, which is the classical barrier to capture without light. Any error in HSE06's gap passes into these energies. With the atoms held, the captured hole's level lies near its band as the supercell's own run has that, which needn't be at the edge from which these energies count. So it may be mixed with that band's states, which would weaken the forces, and the phonons' energy, the Huang–Rhys factor and any emission's width aren't settled. By these energies so much of what the capture frees goes to phonons that it would hardly give light, so its peak is only for information. In our tests of an earlier version of this method in GaN, emission peaks were 0.15 to 0.9 eV too low, or 4 to 26% of its gap.", "With the Fermi level at the valence-band top, the formation energy is 7.32 eV at a charge of −2 and 9.36 eV at −3. By these runs those charges are never stable, and in a larger cell the defect may not keep them.", "The charge 0 is stable by only 0.04 eV, which is within this method's error, so it may not be stable at all.", "The chemical potentials rest on energies at 0 K in r²SCAN, by our DFT code, of the elements, the host and any competing phases, each relaxed within its symmetry and searched for lower magnetic states in small cells. Those phases were picked from lists of known and predicted crystals by earlier calculations and learned potentials' estimates, so one may have been missed. Unmeasured cells that seem to be only the host with a little of the guest weren't counted."], "on DD-RSH-CAM": ["Our DFT code then relaxed the perfect cell and five of the defect's structures in DD-RSH-CAM, on the same lattice. The perfect cell's atoms hardly moved. The valence-band top is the perfect cell's highest level, moved by DD-RSH-CAM's step from its k-point to the true top, and the gap of 1.1 eV is DD-RSH-CAM's by our DFT code. DD-RSH-CAM's share of exact exchange falls from 100% at short range to 8% at long range, which is the inverse of the crystal's electronic permittivity, and is half way between at 0.4 Å.", "At each structure's end our DFT code searched for a lower electronic state, with the net spin free. The atoms were held in that search, so it can miss a state that is lower only once they have moved. For the states that count it found none more than 0.03 eV lower.", "With r²SCAN, VASP also relaxed the states that are stable or nearly so in a larger supercell, of 128 atoms whose images lie 15.4 Å apart, and corrected them likewise. That changed their energies by +0.17 eV at +1, +0.29 eV at 0 and +0.17 eV at −1. In that cell they and the perfect crystal were last relaxed with four k-points in place of one, which by itself changed their energies by up to 0.21 eV. DD-RSH-CAM wasn't run in that cell, and its energies at those charges are given the same changes. A still larger cell might move a level by up to as much again, either way. Any other charge takes the change of the nearest one that was repeated.", "As the Fermi level rises through the gap, the defect's charge goes from +1 to 0, then −1. (+1/0) lies 0.63 eV above the valence-band top and 0.46 eV below the conduction-band bottom. (0/−1) lies 0.68 eV above the valence-band top and 0.41 eV below the conduction-band bottom.", "Counting from the valence-band top, the study from r²SCAN's energies, in HSE06's gap of 1.1 eV, has (+1/0) at 0.70 eV; (0/−1) at 0.77 eV. That puts (+1/0) 0.44 eV and (0/−1) 0.37 eV below HSE06's conduction-band bottom.", "At a charge of −1, it has 3 Si at 2.12 to 2.57 Å, and one Si atom has moved 0.7 Å away from it. At a charge of 0, with one unpaired electron and 37% of the atoms' spin on one P, it has 2 Si at 2.16 to 2.21 Å, and one Si atom has moved 0.8 Å away from it. At a charge of +1, it has 6 Si at 2.34 to 2.37 Å.", "The defect's own relaxation in DD-RSH-CAM gained 0.00 eV at +1, 0.01 eV at 0, 0.01 eV at −1, 0.00 eV at −2 and 0.00 eV at −3.", "At a charge of 0 the defect can capture a hole from the valence-band top, which frees 0.63 eV. The atoms then move, by 7.8 amu^½ Å in mass-weighted distance. Any error in DD-RSH-CAM's gap passes into these energies. With the atoms held, the captured hole's level lies near its band as the supercell's own run has that, which needn't be at the edge from which these energies count. So it may be mixed with that band's states, which would weaken the forces, and the relaxation energy, the phonons' energy, the Huang–Rhys factor, the barrier and any emission aren't settled. This hybrid's light, as it's calculated here, wasn't checked against measurement.", "The charge 0 is stable by only 0.03 eV, which is within this method's error, so it may not be stable at all."]}, "run_times": ["HSE06 single point, with a search for lower states, in our DFT code (54 atoms): 11 s on one H100.", "HSE06 relaxation, with a search for lower states, in our DFT code (54 atoms): 17 s on one H200.", "HSE06 band edges of the host in our DFT code (2 atoms): 4 s on 16 vCPUs (AMD EPYC).", "HSE06 relaxation, with a search for lower states, in our DFT code, 5 runs (55 atoms): 115 to 572 s each on 8 vCPUs (Intel Xeon).", "DD-RSH-CAM single point, with a search for lower states, in our DFT code (54 atoms): 16 s on one H100.", "DD-RSH-CAM relaxation, with a search for lower states, in our DFT code (54 atoms): 11 s on one H100.", "DD-RSH-CAM band edges of the host in our DFT code (2 atoms): 5 s on 16 vCPUs (AMD EPYC).", "DD-RSH-CAM relaxation, with a search for lower states, in our DFT code, 5 runs (55 atoms): 166 to 230 s each on 8 vCPUs (Intel Xeon).", "HSE06 single point, with a search for lower states, in our DFT code (55 atoms): 9 s on one H200.", "DD-RSH-CAM single point, with a search for lower states, in our DFT code (55 atoms): 15 s on one H200.", "HSE06 single point of a reference in our DFT code (4 atoms): 9 s on 8 vCPUs (AMD EPYC).", "r²SCAN single point, with a search for lower states, in our DFT code, 4 runs (54 to 55 atoms): 26 to 44 s each on 8 vCPUs (AMD EPYC, Intel Xeon).", "r²SCAN single point of a reference in our DFT code (4 atoms): 2 s on 8 vCPUs (AMD EPYC).", "G₀W₀ of the host in our DFT code (2 atoms): 4 s on 32 vCPUs (AMD EPYC).", "G₀W₀ of a doped supercell in our DFT code, 2 runs (55 atoms): 42 to 83 s each on 16 vCPUs (AMD EPYC)."]}